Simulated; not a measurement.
{"formula": "WCo3", "space_group": "I4/mmm", "property": "magnetic moments under pressure", "method": {"name": "r²SCAN, from cells of slightly less and more volume with the shape and atoms relaxed, at 0 K", "program": "dft", "known_error": "In our tests of r²SCAN on three strongly magnetic metals, the net moment's fall with pressure was within 12% of the measured one in two of them, but three times too small in YFe₂, and in 29 crystals whose d ln m/d ln V was 1 or more, another meta-GGA found no magnetic order in half, and typically differed by a factor of two in the rest."}, "notes": ["The values leave out spin–orbit coupling.", "The remaining notes are on the crystal's structure and ground state.", "r²SCAN puts the magnetic metals Cr, Fe and Co too low in energy beside many of their compounds, so one that has been made can seem unstable, most of all where that element is among its competing phases.", "r²SCAN can give a metal moments that are too large, or that the real one lacks, and can choose the wrong order."], "structure": {"cell": {"a": 3.602, "c": 7.093}, "sites": [["W", "2a", 0, 0, 0], ["Co", "2b", 0, 0, 0.5], ["Co", "4d", 0, 0.5, 0.25]], "relaxed_in": "r²SCAN", "starting_structure": "a calculated one from the Open Quantum Materials Database"}, "values": {"log_moment_slope_with_log_volume": 1.72, "hydrostatic_bulk_modulus_GPa": 277}, "ground_state": {"method": "r²SCAN", "program": "dft", "energy_above_hull_meV_per_atom": 137, "magnetic_order": "ferromagnetic"}, "notes_on_the_results": {"notes": ["With 2% less and more volume (steps of 0.02 in ln V), and the shape and atoms relaxed, in the same magnetic order, the pressure changes by +5.79 and −5.29 GPa, which is a bulk modulus of 277 GPa. Each 1% of volume changes a by 0.35% and c by 0.30%.", "The integral of the spin density's size, which is 0.77 μB per atom, changes by −3.48% when squeezed and by +3.41% when stretched, so d ln m/d ln V is 1.72. The net moment changes by −0.054 and +0.051 μB per formula unit.", "The remaining notes are on the crystal's structure and ground state.", "Another structure of this formula, a measured one (COD 1524836) in space group P6_3/mmc, lies 49 meV per atom below the crystal."]}, "run_times": {"this_property": ["r²SCAN relaxation in a fixed cell, 5 runs (4 atoms, 4,800 k-points, spin-polarised, 1 step): 11 to 14 s each on 16 vCPUs (AMD EPYC), summing to 63 s."]}}